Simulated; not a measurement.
{"material": "amorphous Si₉₀Li₅Ti₅ oxide", "family": "silicate glasses and oxynitrides", "design": {"base": "Si", "second": "Ti", "second_percent": 5, "third": "Li", "third_percent": 5, "fourth": null, "fourth_percent": 0, "nitrogen": 0}, "nominal_atomic_percent": {"Li": 1.71, "O": 65.81, "Si": 30.77, "Ti": 1.71}, "method": "One cell of this glass, which learned potentials quenched from the melt and DFT then relaxed. One cell's values scatter about the glass's. Springs kept the hot anions from pairing. So fast a quench leaves more disorder than a real glass has, and the composition may really crystallise or unmix. VASP then calculated the cells in r²SCAN+rVV10 at one k-point, without spin. A cell counts as relaxed if no force is over 0.15 eV/Å. A learned potential proposes how the ions follow a strain or a field, and directions in which it slides are pinned. That can leave one cell's modulus a fifth too high. The moduli are Voigt's averages, an upper bound. Neighbours are counted within 1.32 times the cation's usual distance to its three nearest anions, and their means are over the cations. The mean bond length averages each kind of bond's median. The formation energy is from the elements' crystals and molecules, whose runs had their own cutoff and k-meshes, with no correction. The electrons' responses are plain r²SCAN's. The spectrum is of independent electrons on a finer mesh, with the empty bands raised by HSE06's shift. Tauc's line is fitted where α is 30,000 to 100,000 per cm, and no gap is given where it ends well below the cells' lowest transitions. The index is at 633 nm, from ε∞ in a finite field, with that spectrum's dispersion.", "check_against_measurements": {"summary": "Against measurements on dense films and bulk glasses of oxides and oxynitrides, this method's mean error, and its root-mean-square error in a change, were: density 1% low and 5% (45 cases); Young's modulus 18% low and 21% (29 cases); index 1% high and 3% (34 cases); dielectric constant κ 3% low and 37% (76 cases); Tauc gap 13% low and 23% (31 cases, and 1 with no value). Over amorphous materials of all sorts, they were 1% high and 2% for 50 bond lengths, and 1% high and 13% for 53 coordination numbers. No formation energy or thermal conductivity was compared.", "properties": {"density": {"bar": "met", "least_change_taken_as_resolved": "12%"}, "Young's modulus": {"bar": "missed, with an error in a change of 21% (23% among films), against a bar of 11% and 64% for predicting no change", "least_change_taken_as_resolved": "26%"}, "refractive index": {"bar": "missed, with an error in a change of 4.1% among films, against a bar of 3.5% and 19% for predicting no change", "least_change_taken_as_resolved": "7%"}, "dielectric constant κ": {"bar": "missed, with an error in a change of 37% (45% among films), against a bar of 15% and 90% for predicting no change", "least_change_taken_as_resolved": "57%"}, "Tauc gap": {"bar": "missed, with an error in a change of 23%, against a bar of 9% and 39% for predicting no change", "least_change_taken_as_resolved": "26%"}, "mean bond length": {"bar": "missed, with an error in a change of 2.7% among films, against a bar of 2% and 22% for predicting no change", "least_change_taken_as_resolved": "4%"}, "mean coordination number": {"bar": "missed, with an error in a change of 13% (15% among films), against a bar of 10% and 69% for predicting no change", "least_change_taken_as_resolved": "17%"}}}, "atoms_in_the_cell": {"Li": 2, "O": 65, "Si": 31, "Ti": 1}, "density_g_per_cm3": 2.316, "youngs_modulus_gpa": 68.046, "mean_coordination": 3.971, "mean_bond_length_angstrom": 1.642, "formation_energy_ev_per_atom": -2.971, "static_dielectric_constant": 4.214, "refractive_index": 1.495, "bulk_modulus_gpa": 33.247, "shear_modulus_gpa": 29.358, "electronic_dielectric_constant": 2.208, "hse06_gap_between_levels_at_gamma_ev": 4.983, "failures": [], "structure_from_the_learned_potential": {"cubic_cell_side_angstrom": 11.241, "positions_angstrom": {"Li": [[2.101, 8.719, 5.346], [3.781, 8.668, 6.956]], "O": [[8.642, 1.89, 1.837], [0.037, 10.293, 7.988], [3.623, 5.868, 4.14], [3.48, 4.639, 9.38], [9.631, 10.72, 1.714], [0.703, 1.482, 8.5], [1.506, 5.684, 8.028], [10.542, 8.736, 3.149], [2.695, 0.886, 1.682], [8.867, 4.316, 0.556], [2.054, 3.303, 7.099], [10.595, 3.573, 2.35], [4.818, 2.241, 2.276], [2.986, 2.086, 4.229], [1.613, 4.928, 2.826], [4.878, 0.556, 0.172], [3.574, 9.824, 2.528], [8.897, 9.138, 9.807], [3.317, 7.254, 9.407], [9.352, 6.728, 10.672], [0.056, 5.42, 0.68], [7.019, 10.868, 10.265], [8.127, 4.157, 3.089], [1.403, 7.307, 4.035], [3.904, 8.331, 5.136], [2.014, 9.483, 9.736], [8.821, 5.817, 5.043], [5.74, 9.467, 0.985], [3.645, 2.827, 0.036], [4.976, 7.631, 2.74], [8.292, 3.704, 8.432], [5.068, 0.434, 4.178], [9.747, 0.74, 4.024], [4.638, 9.615, 9.877], [9.394, 0.436, 9.124], [10.796, 4.066, 7.188], [1.304, 5.117, 5.429], [10.555, 6.113, 3.107], [7.366, 3.953, 5.675], [3.394, 2.011, 8.841], [10.03, 1.061, 6.671], [3.912, 6.142, 7.183], [11.206, 8.011, 9.169], [9.655, 3.185, 4.969], [5.793, 8.323, 7.376], [1.914, 8.635, 7.225], [5.26, 2.97, 4.805], [10.367, 4.598, 9.632], [7.197, 1.27, 5.398], [8.145, 8.023, 6.42], [0.606, 1.886, 5.028], [6.652, 9.917, 5.39], [5.721, 3.354, 9.686], [1.927, 10.99, 4.125], [10.683, 8.676, 0.459], [3.46, 8.245, 0.528], [2.445, 0.81, 6.577], [9.334, 6.096, 7.615], [7.62, 10.248, 7.794], [10.54, 7.532, 5.503], [7.448, 11.143, 3.155], [5.88, 6.566, 5.085], [6.073, 2.647, 7.366], [6.376, 5.312, 7.976], [1.008, 10.194, 1.81]], "Si": [[2.046, 5.771, 4.15], [4.585, 7.201, 4.274], [4.462, 8.754, 1.713], [1.025, 9.071, 8.452], [9.019, 3.454, 1.927], [5.603, 10.438, 10.921], [4.0, 1.606, 1.022], [3.333, 8.662, 10.203], [8.251, 10.508, 9.267], [10.666, 0.53, 8.079], [4.528, 1.939, 3.828], [0.126, 4.992, 2.236], [9.224, 6.867, 6.192], [1.999, 1.107, 5.028], [4.081, 3.195, 9.764], [2.303, 10.793, 2.528], [9.642, 4.605, 8.201], [2.145, 1.861, 7.814], [10.77, 9.577, 1.775], [3.026, 5.936, 8.536], [6.598, 0.02, 4.524], [1.082, 4.565, 6.927], [9.95, 5.272, 11.023], [8.871, 0.516, 2.681], [7.052, 9.16, 6.759], [6.65, 3.77, 8.404], [10.264, 1.716, 5.205], [11.01, 7.426, 3.949], [8.534, 4.299, 4.646], [6.461, 2.651, 5.814], [10.062, 8.146, 10.304]], "Ti": [[5.63, 6.535, 6.869]]}}, "structure_relaxed_by_dft": {"cubic_cell_side_angstrom": 11.224, "positions_angstrom": {"Li": [[2.111, 8.711, 5.328], [3.787, 8.672, 6.959]], "O": [[8.608, 1.882, 1.836], [0.032, 10.276, 7.962], [3.631, 5.854, 4.138], [3.48, 4.634, 9.352], [9.61, 10.698, 1.702], [0.703, 1.483, 8.483], [1.501, 5.681, 8.006], [10.536, 8.723, 3.14], [2.694, 0.892, 1.691], [8.853, 4.304, 0.549], [2.062, 3.3, 7.086], [10.572, 3.561, 2.349], [4.819, 2.253, 2.282], [2.971, 2.098, 4.225], [1.624, 4.912, 2.812], [4.868, 0.571, 0.174], [3.57, 9.805, 2.523], [8.879, 9.127, 9.793], [3.32, 7.25, 9.377], [9.329, 6.708, 10.64], [0.057, 5.415, 0.677], [7.003, 10.864, 10.245], [8.099, 4.151, 3.085], [1.415, 7.297, 4.021], [3.922, 8.319, 5.136], [1.993, 9.465, 9.72], [8.809, 5.814, 5.031], [5.731, 9.458, 0.978], [3.621, 2.84, 0.048], [4.979, 7.615, 2.733], [8.284, 3.685, 8.428], [5.043, 0.444, 4.185], [9.723, 0.731, 4.016], [4.615, 9.619, 9.861], [9.385, 0.443, 9.125], [10.779, 4.049, 7.162], [1.298, 5.108, 5.41], [10.549, 6.096, 3.109], [7.361, 3.952, 5.688], [3.396, 2.004, 8.838], [9.995, 1.058, 6.664], [3.918, 6.13, 7.153], [11.179, 7.987, 9.137], [9.638, 3.181, 4.952], [5.781, 8.313, 7.381], [1.911, 8.61, 7.207], [5.245, 2.981, 4.818], [10.368, 4.581, 9.613], [7.183, 1.275, 5.386], [8.128, 8.01, 6.41], [0.599, 1.871, 5.033], [6.628, 9.9, 5.387], [5.717, 3.341, 9.701], [1.93, 10.969, 4.123], [10.674, 8.653, 0.448], [3.451, 8.227, 0.523], [2.458, 0.806, 6.57], [9.321, 6.082, 7.603], [7.62, 10.241, 7.778], [10.529, 7.527, 5.497], [7.422, 11.114, 3.15], [5.894, 6.55, 5.081], [6.058, 2.642, 7.373], [6.369, 5.302, 7.99], [1.007, 10.182, 1.801]], "Si": [[2.052, 5.757, 4.137], [4.594, 7.185, 4.27], [4.459, 8.736, 1.706], [1.013, 9.051, 8.429], [8.994, 3.445, 1.923], [5.589, 10.437, 10.901], [3.994, 1.621, 1.03], [3.319, 8.654, 10.183], [8.24, 10.501, 9.257], [10.646, 0.533, 8.067], [4.516, 1.956, 3.833], [0.132, 4.975, 2.231], [9.213, 6.858, 6.183], [1.997, 1.104, 5.025], [4.075, 3.194, 9.76], [2.301, 10.776, 2.525], [9.632, 4.587, 8.184], [2.15, 1.859, 7.805], [10.754, 9.559, 1.76], [3.026, 5.931, 8.508], [6.574, 0.022, 4.52], [1.081, 4.556, 6.908], [9.937, 5.258, 10.999], [8.846, 0.506, 2.673], [7.038, 9.149, 6.756], [6.644, 3.759, 8.416], [10.238, 1.711, 5.197], [11.001, 7.415, 3.942], [8.515, 4.296, 4.64], [6.45, 2.653, 5.821], [10.04, 8.126, 10.28]], "Ti": [[5.64, 6.522, 6.864]]}}, "run_times": ["melt and quench on the learned potential PET-MAD-S 1.6 (with VASP's single points, to correct its pressure), 6 runs (99 to 102 atoms): 5,130 to 7,231 s each on 4 vCPUs (AMD EPYC).", "r²SCAN+rVV10 relaxation in VASP, 6 runs (99 to 102 atoms): 412 to 1,888 s each on 16 vCPUs (AMD EPYC).", "r²SCAN response to a field in VASP, 4 runs (99 to 102 atoms): 624 to 1,964 s each on 16 vCPUs (AMD EPYC, Intel Xeon).", "r²SCAN response to a field in VASP (again, by damped steps, as the Born charges had missed their sum rule), 3 runs (99 to 102 atoms): 1,707 to 4,726 s each on 16 vCPUs (AMD EPYC).", "r²SCAN+rVV10 force constants in VASP, 4 runs (99 to 102 atoms): 516 to 1,578 s each on 16 vCPUs (AMD EPYC).", "r²SCAN+rVV10 elastic constants in VASP, 6 runs (99 to 102 atoms): 992 to 1,602 s each on 16 vCPUs (AMD EPYC).", "HSE06 levels in VASP, 4 runs (99 to 102 atoms): 181 to 258 s each on 16 vCPUs (AMD EPYC).", "r²SCAN optical spectrum in VASP, 4 runs (99 to 102 atoms): 594 to 1,040 s each on 16 vCPUs (AMD EPYC)."]}